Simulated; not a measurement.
{"title": "A matched pair for the selective deposition of HfO₂: HfCl₄, with pyrrole as the inhibitor, on Cu(111) and on SiO₂", "precursor": "HfCl₄ [hafnium tetrachloride]", "inhibitor": "pyrrole", "co-reactant": "H₂O [water]", "series": ["Selective deposition: each precursor, after pyrrole, on two surfaces. The first is bare Cu(111), and the second is amorphous SiO₂ with 4.1 OH per nm²", "Selective deposition: HfCl₄ [hafnium tetrachloride], after each inhibitor, on two surfaces. The first is bare Cu(111), and the second is amorphous SiO₂ with 4.1 OH per nm²"], "method": "Plane-wave PAW DFT, on periodic slabs. Learned potentials quenched any glass and proposed the poses and paths, and r²SCAN+rVV10 refined the lowest, so it gives the structures, bond lengths and charges. The other functionals' energies are single points on those structures, with hybrids only where the slab has a gap. A lower pose or path may exist, and only a few sorts of first reaction were searched. On a layer those were up to three sorts at what is left of the surface, and one attack on the inhibitor.", "known_errors": "Such calculations failed our test of whether they predict a measured selectivity. A kinetic rule, which we fixed beforehand, turned their energies into a call of growth on one surface, on the other, or with no selectivity. It was right for 22 of 50 published cases (44%), where always saying “no selectivity” is right for 25. Of the 25 selective cases it got 6 and had 3 backwards, and it called 9 of the other 25 selective. Where all the functionals agreed it was right for 19 of 38. On 24 further cases it got 11, as does that same guess. This tests the slabs, the energies and that rule together, and says nothing of any one energy's accuracy. The simpler comparisons of rates that are given here weren't tested themselves, and neither they nor the methods' agreement should be read as a forecast of whether or where a film grows. Each surface is one small, ideal patch, which is taken to stay as it is. A rate is that of the most reactive site that was found, however scarce, so a face with few such sites can seem as reactive as one with many. Steps, grain boundaries, dirt, later reactions, the precursor's decomposition in the gas and the growth of nuclei are left out, so a ratio of first steps' rates isn't a film's selectivity. This method's transition states missed our check against measurements: r²SCAN+rVV10 put 18 of 19, mostly of small molecules on silicon and metals, lower against the gas than experiments do, and was off by 0.38 eV on average (76% of their mean size, or 3.7 decades in a rate at 250 °C), and rev-vdW-DF2 by 0.30 eV (59%). A second check judged r²SCAN+rVV10's mean errors by pass marks that we fixed beforehand. Its measurements are mostly of small molecules, and its desorptions mostly of weakly bound ones, near 200 K. The 55 free-energy barriers to desorption from metals were 22% off, mostly too high, which passes, but is no better than guessing one value for all (rev-vdW-DF2 was 30% off, mostly too low, and misses). Without Au and Ag r²SCAN+rVV10's error is 32%, which would miss. The 31 on bare oxides and graphite were 18% off, which passes (rev-vdW-DF2 was 29% off, and misses). The 20 prefactors of desorption were 1.5 decades off, mostly too high, which only just passes, but is no better than guessing one value for all. The 16 free-energy barriers to a first reaction on metals were 26% off, mostly too low, which misses (rev-vdW-DF2 was 26% off, mostly too low, and misses). The 14 free-energy barriers to a layer's decomposition on metals were 51% off, mostly too high, which misses, and is no better than guessing one value for all (rev-vdW-DF2 was 50% off, and misses). The worst was four times too high, in a perfect layer that left its fragments no free site, and 3 more layers gave no value. The 10 chances that a precursor reacts at a collision were 4.2 decades off, too high in 8, which misses, and is no better than guessing one value for all (rev-vdW-DF2 was 4.0 decades off, too high in 8, and misses). About half of those references are our estimates from the dose that saturates a face, whereas the calculation is for its best site. The 12 chances that H₂ or CH₄ reacts at a collision with a metal were 1.6 decades off, too high in 12, which passes (rev-vdW-DF2 was 1.0 decades off, too high in 10, and passes). The 43 full layers' densities were 27% off, which misses. On metals the outcome was right for 42 of 43 molecules that react on heating, and 18 of 27 that leave whole, which misses. Another 5 of its slowest cases hadn't ended. No rate was checked for a precursor of Mo, Ru or Hf, on a native oxide, or for any precursor on a layer. The SiO₂ slab isn't in its lowest form. The values here count from the slab as it was prepared, unless they say otherwise.", "definitions": "Energies are electronic ones, in eV, with no zero-point term. A binding energy, a top and a reaction energy count from the surface and the molecule apart, and are negative where they lie lower. A reaction's top is its highest saddle, or what stands in for one, and its products may lie higher still. Its barrier is that top above the whole molecule's bound state, as it's given. No barrier was searched between that state and the gas or a path's start, so the desorption barrier is taken as the binding's size. A reaction's values are those of the site where its path was followed, and its product may lie lower at another. A table of the fastest reaction's rates takes each method's own fastest at each temperature. But on a layer each reaction's way in from the gas was followed too, and gives the top where it's the harder step. A layer's loss counts from the intact layer, with any co-reactant apart. It's that of one of the better-held molecules, so a weaker one may go sooner, and the last ones later. A method that has no value for it is given r²SCAN+rVV10's in the fates. Those and the uptakes are a freshly dosed layer's, before any co-reactant. A star marks what is bound to the surface, and ·H a molecule or ligand that has taken up a hydrogen.", "rates": {"about": "Rates are by transition-state theory, from each named method's energies on r²SCAN+rVV10's structures, with a value for each temperature. The spread is the range of the methods' logarithms. rev-vdW-DF2 and optB88-vdW are close kin, so their agreement shows little. Gases are ideal, with their translation, rigid rotation, symmetry number and spin. Calculated vibrations are r²SCAN+rVV10's harmonic ones, of the whole molecule and of the surface's light atoms that it engages. A small imaginary one counts as real, and any under 50 cm⁻¹ is raised to that. Vibrations from the clean face are r²SCAN+rVV10's harmonic ones for the same sort of state without the inhibitor, so they leave out any entropy that crowding takes. Estimated vibrations come from a rule of ours, which turns a gas's rigid motions into soft vibrations and is fitted to calculated ones, so their prefactors are only typical ones. On 919 calculated states, most of them outside that fit, it misses the free energy's thermal part by 12% on average (about 13-fold in a rate at 280 °C), and by far more with bulky ligands, so it's shifted to match a like calculated state where there is one. Every site is taken to cover 0.2 nm², to match the calculated one, to ignore its neighbours and to trap each molecule that strikes it while it's empty. Desorption follows from that by detailed balance. “At once” marks a constant over kT/h, about 10¹³ s⁻¹, where this theory fails and no spread is given. A reaction's rate is how fast an unreacted site is converted for good, if that were its only reaction. A product can fall back until its by-product leaves, or until a further step uses it up, which is assumed to take a second. Only the time that a site spends unreacted is counted, so a rate can exceed that step's. A layer's group that leaves as a molecule counts as lost only once it's in the gas. An H atom that splits off an arriving molecule on a metal is assumed not to return. The rate includes the wait for a molecule, so it can't exceed the collisions, and methods that all reach that limit may still differ on the barrier. Tunnelling, other conformers and a weakly bound molecule's free gliding are left out, so the spread isn't the whole error. These are single steps on an ideal face, and not rates of growth.", "celsius": [150, 250, 350], "pressures_Pa": {"precursor": 10, "inhibitor": 100, "co-reactant": 100}}, "surfaces": {"Cu(111)": {"is": "bare Cu(111)", "work_function_eV": {"r²SCAN+rVV10": 4.93}}, "SiO₂": {"is": "amorphous SiO₂ with 4.1 OH per nm²", "note": "This is one patch of 1.5 nm² of one glass, whose sites differ from each other and from other patches'. It has strained small rings, and hollows about 5 Å deep.", "slab's_band_edges_from_the_vacuum_eV": {"r²SCAN+rVV10": {"highest_filled": -8.15, "lowest_empty": -1.93}, "HSE06-D3(BJ)": {"highest_filled": -9.09, "lowest_empty": -1.75}}}}, "precursor_on_the_clean_surfaces": {"Cu(111)": {"cell": "0.88 nm², 64 atoms before the gas, 4×4 k-points and 510 eV", "whole_molecule": {"held_by": "4 bonds between its Hf and the face's Cu and 3 bonds between its Cl and the face's Cu", "shortest_distances_Å": {"its Hf to the face's Cu": 2.51, "its Cl to the face's Cu": 2.43}, "its_most_stretched_bond": "Hf–Cl, by 8%", "bader_charge_of_the_bound_molecule_e": -0.3, "binding_energy_eV": {"r²SCAN+rVV10": -1.24, "rev-vdW-DF2": -0.72, "optB88-vdW": -0.78, "spread": "0.52 eV (42%)"}, "vibrations": "calculated", "desorption": {"log10_prefactor_per_second_at_250_C": 16.5, "log10_rate_constant_per_second": {"r²SCAN+rVV10": [3.0, 5.6, 7.4], "rev-vdW-DF2": [9.2, 10.6, 11.6], "optB88-vdW": [8.5, 10.1, 11.1], "spread": [6.2, 5.0, 4.2]}}}, "fastest_reaction_by_r²SCAN+rVV10_at_250_C": {"equation": "HfCl₄ → HfCl₃* + Cl*", "doubts": ["Some of these results are doubtful; see the notes after them."], "sort": "scission of its Hf–Cl bond", "lengths_at_its_top_Å": {"Hf–Cl, parting": 2.95}, "bader_charge_of_the_gas's_atoms_at_its_end_e": -0.21, "barrier_eV": {"r²SCAN+rVV10": 0.13, "rev-vdW-DF2": 0.08, "optB88-vdW": 0.08, "spread": "0.05 eV (38%)"}, "top_eV": {"r²SCAN+rVV10": -1.11, "rev-vdW-DF2": -0.64, "optB88-vdW": -0.7, "spread": "0.47 eV (42%)"}, "reaction_energy_eV": {"r²SCAN+rVV10": -1.19, "rev-vdW-DF2": -0.71, "optB88-vdW": -0.77, "spread": "0.48 eV (40%)"}, "vibrations": "calculated", "log10_prefactor_per_second_at_250_C": 12.8, "notes_on_the_results": {"doubts": ["By r²SCAN+rVV10 at 250 °C its product mostly falls back, so its rate rests on the assumed further step, and would be higher if that is quicker, as when its parts move apart on the metal or one of them desorbs."]}}, "log10_rate_of_the_fastest_reaction_per_site_per_second": {"r²SCAN+rVV10": [0.0, -1.4, -3.1], "rev-vdW-DF2": [-4.6, -6.1, -7.0], "optB88-vdW": [-3.9, -5.5, -6.5], "spread": [4.6, 4.7, 3.9]}}, "SiO₂": {"cell": "1.45 nm², 101 atoms before the gas, 1×1 k-points and 540 eV", "whole_molecule": {"held_by": "2 bonds between its Hf and the face's O and 2 hydrogen bonds between its Cl and the face's H", "shortest_distances_Å": {"its Hf to the face's O": 2.32, "its Cl to the face's H": 2.36}, "its_most_stretched_bond": "Hf–Cl, by 6%", "bader_charge_of_the_bound_molecule_e": -0.04, "binding_energy_eV": {"r²SCAN+rVV10": -1.32, "rev-vdW-DF2": -1.03, "optB88-vdW": -1.28, "HSE06-D3(BJ)": -1.36, "ωB97M-V": -1.44, "spread": "0.41 eV (31%)"}, "vibrations": "calculated", "desorption": {"log10_prefactor_per_second_at_250_C": 17.4, "log10_rate_constant_per_second": {"r²SCAN+rVV10": [3.0, 5.7, 7.6], "rev-vdW-DF2": [6.4, 8.5, 9.9], "optB88-vdW": [3.5, 6.2, 8.0], "HSE06-D3(BJ)": [2.5, 5.4, 7.3], "ωB97M-V": [1.6, 4.6, 6.7], "spread": [4.8, 3.9, 3.2]}}}, "fastest_reaction_by_r²SCAN+rVV10_at_250_C": {"equation": "O–H* + HfCl₄ → O–HfCl₃* + HCl", "sort": "exchange of its Cl with the face's O–H", "lengths_at_its_top_Å": {"O–H, parting": 1.39, "H–Cl, forming": 1.43, "Hf–O, forming": 2.1}, "barrier_eV": {"r²SCAN+rVV10": 0.59, "rev-vdW-DF2": 0.57, "optB88-vdW": 0.59, "HSE06-D3(BJ)": 0.63, "ωB97M-V": 0.72, "spread": "0.15 eV (25%)"}, "top_eV": {"r²SCAN+rVV10": -0.73, "rev-vdW-DF2": -0.47, "optB88-vdW": -0.69, "HSE06-D3(BJ)": -0.73, "ωB97M-V": -0.72, "spread": "0.26 eV (36%)"}, "reaction_energy_with_the_by_product_in_the_gas_eV": {"r²SCAN+rVV10": -0.56, "rev-vdW-DF2": -0.43, "optB88-vdW": -0.59, "HSE06-D3(BJ)": -0.66, "ωB97M-V": -0.67, "spread": "0.24 eV (43%)"}, "desorption_barrier_of_the_by_product_eV": {"r²SCAN+rVV10": 0.5, "rev-vdW-DF2": 0.4, "optB88-vdW": 0.49, "HSE06-D3(BJ)": 0.43, "ωB97M-V": 0.49, "spread": "0.10 eV (20%)"}, "vibrations": "calculated", "log10_prefactor_per_second_at_250_C": 12.5}, "log10_rate_of_the_fastest_reaction_per_site_per_second": {"r²SCAN+rVV10": [4.2, 4.1, 4.0], "rev-vdW-DF2": [4.1, 3.7, 3.1], "optB88-vdW": [4.2, 4.1, 4.0], "HSE06-D3(BJ)": [4.2, 4.1, 4.0], "ωB97M-V": [4.1, 4.1, 4.0], "spread": [0.1, 0.4, 0.9]}}}, "inhibitor_on_the_clean_surfaces": {"Cu(111)": {"cell": "0.88 nm², 64 atoms before the gas, 4×4 k-points and 510 eV", "whole_molecule": {"held_by": "no bond or hydrogen bond, going by distances", "shortest_distances_Å": {"its C to the face's Cu": 2.63}, "bader_charge_of_the_bound_molecule_e": 0.1, "binding_energy_eV": {"r²SCAN+rVV10": -0.9, "rev-vdW-DF2": -0.64, "optB88-vdW": -0.7, "spread": "0.26 eV (29%)"}, "vibrations": "calculated", "desorption": {"log10_prefactor_per_second_at_250_C": 15.9, "log10_rate_constant_per_second": {"r²SCAN+rVV10": [6.4, 8.3, 9.5], "rev-vdW-DF2": [9.5, 10.7, 11.5], "optB88-vdW": [8.7, 10.1, 11.1], "spread": [3.1, 2.4, 2.0]}}}, "fastest_reaction_by_r²SCAN+rVV10_at_250_C": {"equation": "pyrrole → NC₄H₄* + H*, by N–H scission", "doubts": ["Some of these results are doubtful; see the notes after them."], "sort": "scission of its N–H bond", "lengths_at_its_top_Å": {"N–H, parting": 1.52}, "bader_charge_of_the_gas's_atoms_at_its_end_e": -0.76, "barrier_eV": {"r²SCAN+rVV10": 1.14, "rev-vdW-DF2": 1.24, "optB88-vdW": 1.34, "spread": "0.20 eV (18%)"}, "top_eV": {"r²SCAN+rVV10": 0.24, "rev-vdW-DF2": 0.59, "optB88-vdW": 0.64, "spread": "0.40 eV (167%)"}, "reaction_energy_eV": {"r²SCAN+rVV10": -0.85, "rev-vdW-DF2": -0.31, "optB88-vdW": -0.29, "spread": "0.56 eV (66%)"}, "vibrations": "calculated", "log10_prefactor_per_second_at_250_C": 12.6, "notes_on_the_results": {"doubts": ["By r²SCAN+rVV10 at 250 °C its H could return within a second, so its rate holds only if that H is carried off.", "Its reaction energy is that of a lower form of the product, to which no way was calculated."]}}, "log10_rate_of_the_fastest_reaction_per_site_per_second": {"r²SCAN+rVV10": [0.7, 0.9, 1.1], "rev-vdW-DF2": [-3.4, -2.4, -1.7], "optB88-vdW": [-4.0, -2.9, -2.1], "spread": [4.7, 3.8, 3.2]}, "other_reactions": [{"equation": "pyrrole → C₄H₄N* + H*, by C–H scission", "doubts": ["Some of these results are doubtful; see the notes after them."], "r²SCAN+rVV10": {"top_eV": 0.49, "reaction_energy_eV": -0.45}, "notes_on_the_results": {"doubts": ["Its reaction energy is that of a lower form of the product, to which no way was calculated."]}}]}, "SiO₂": {"cell": "1.45 nm², 101 atoms before the gas, 1×1 k-points and 540 eV", "whole_molecule": {"held_by": "1 hydrogen bond between its H and the face's O", "shortest_distances_Å": {"its H to the face's O": 1.99}, "bader_charge_of_the_bound_molecule_e": 0.05, "binding_energy_eV": {"r²SCAN+rVV10": -0.9, "rev-vdW-DF2": -0.86, "optB88-vdW": -1.03, "HSE06-D3(BJ)": -0.96, "ωB97M-V": -0.9, "spread": "0.17 eV (19%)"}, "vibrations": "calculated", "desorption": {"log10_prefactor_per_second_at_250_C": 16.2, "log10_rate_constant_per_second": {"r²SCAN+rVV10": [6.8, 8.6, 9.8], "rev-vdW-DF2": [7.3, 9.0, 10.1], "optB88-vdW": [5.2, 7.4, 8.8], "HSE06-D3(BJ)": [6.1, 8.0, 9.3], "ωB97M-V": [6.9, 8.7, 9.9], "spread": [2.1, 1.6, 1.3]}}}, "fastest_reaction_by_r²SCAN+rVV10_at_250_C": {"equation": "OH* + pyrrole → NC₄H₄* + H₂O", "doubts": ["Its top is the highest structure on the lowest way through all that DFT's search calculated, and may be no true saddle.", "Some of these results are doubtful; see the notes after them."], "sort": "condensation of its N–H with the face's O–H group", "lengths_at_its_top_Å": {"N–H, parting": 1.44, "Si–O, parting": 1.74, "H–O, forming": 1.1, "Si–N, forming": 2.23}, "barrier_eV": {"r²SCAN+rVV10": 1.71, "rev-vdW-DF2": 1.68, "optB88-vdW": 1.73, "HSE06-D3(BJ)": 1.79, "ωB97M-V": 1.8, "spread": "0.12 eV (7%)"}, "top_eV": {"r²SCAN+rVV10": 0.81, "rev-vdW-DF2": 0.81, "optB88-vdW": 0.69, "HSE06-D3(BJ)": 0.82, "ωB97M-V": 0.9, "spread": "0.21 eV (26%)"}, "vibrations": "calculated", "log10_prefactor_per_second_at_250_C": 11.6, "notes_on_the_results": {"doubts": ["An approximate top stands in for its transition state, so its rate is rough."]}}, "log10_rate_of_the_fastest_reaction_per_site_per_second": {"r²SCAN+rVV10": [-8.6, -6.9, -5.6], "rev-vdW-DF2": [-8.7, -6.9, -5.7], "optB88-vdW": [-7.7, -5.8, -4.7], "HSE06-D3(BJ)": [-8.9, -7.0, -5.8], "ωB97M-V": [-9.7, -7.7, -6.4], "spread": [2.0, 1.9, 1.7]}, "other_reactions": [{"equation": "pyrrole → NC₄H₄* + H*, by N–H scission, opening one of the face's Si–O bonds", "r²SCAN+rVV10": {"top_eV": 1.3, "reaction_energy_eV": -0.05}}]}}, "inhibitor_layers": {"Cu(111)": {"form": "a layer of C₄H₄N from pyrrole, held by N–Cu and C–Cu bonds (pyrrole → C₄H₄N* + ½ H₂)", "molecules_in_the_cell": 6, "molecules_per_nm2": 4.0, "height_Å": 3.9, "bonds_to_the_face": {"C–Cu": {"for_each_molecule": 1.2, "mean_Å": 2.24}, "N–Cu": {"for_each_molecule": 1.2, "mean_Å": 2.02}}, "share_of_the_face_hidden_from_above": 0.91, "widest_opening_from_above_Å": 2.5, "widest_opening_with_one_missing_Å": 2.8, "energy_of_adding_the_first_eV": {"r²SCAN+rVV10": -0.52, "rev-vdW-DF2": -0.14, "optB88-vdW": -0.16, "spread": "0.38 eV (73%)"}, "loss_by_H₂O": {"equation": "C₄H₄N* + H₂O → pyrrole + OH*", "doubts": ["Some of these results are doubtful; see the notes after them."], "top_eV": {"r²SCAN+rVV10": -0.22, "rev-vdW-DF2": -0.13, "optB88-vdW": -0.18, "spread": "0.09 eV (41%)"}, "note": "In r²SCAN+rVV10 its top is crossed far faster than this, and the rate is set by the escape of what leaves.", "reaction_energy_with_the_by_product_adsorbed_eV": {"r²SCAN+rVV10": -0.46, "rev-vdW-DF2": -0.33, "optB88-vdW": -0.41, "spread": "0.13 eV (28%)"}, "reaction_energy_with_the_by_product_in_the_gas_eV": {"r²SCAN+rVV10": 0.61, "rev-vdW-DF2": 0.56, "optB88-vdW": 0.57, "spread": "0.05 eV (8%)"}, "the_same_with_the_product_settled_to_a_lower_form_which_the_rates_do_not_use_eV": {"r²SCAN+rVV10": 0.47, "rev-vdW-DF2": 0.42, "optB88-vdW": 0.42, "spread": "0.05 eV (11%)"}, "vibrations": "calculated", "notes_on_the_results": {"doubts": ["This is of H₂O's binding. The face has rearranged under the bound molecule, in that 2 of its Cu–N and 1 of its Cu–C bonds parted. The binding includes that, and no barrier to it was searched for.", "The layer is crowded, in that its weakest molecule gains 0.3 eV less than a lone one in r²SCAN+rVV10. Any one molecule's loss can relieve that, so a fast loss may only thin the layer."]}}, "notes_on_the_results": {"doubts": ["At 200 °C, with the inhibitor at 100 Pa and what it gives off at 0.1 Pa, this layer's free energy is about 0.5 eV a cell above that of a layer of 3 molecules, by r²SCAN+rVV10 and a lone molecule's thermal terms. So it would fill only with more of the inhibitor, or less of that gas."]}}, "SiO₂": {"form": "a layer of C₄H₄N from pyrrole, held by N–Si bonds, in place of some of the face's OH (pyrrole + OH* → C₄H₄N* + H₂O)", "molecules_in_the_cell": 4, "molecules_per_nm2": 2.8, "height_Å": 2.8, "bonds_to_the_face": {"N–Si": {"for_each_molecule": 1.0, "mean_Å": 1.72}}, "share_of_the_face_hidden_from_above": 0.57, "widest_opening_from_above_Å": 4.4, "widest_opening_with_one_missing_Å": 6.9, "face's_protons_left_in_the_cell": {"O–H": 2}, "energy_of_adding_the_first_eV": {"r²SCAN+rVV10": 0.33, "rev-vdW-DF2": 0.31, "HSE06-D3(BJ)": 0.24, "ωB97M-V": 0.29}, "notes_on_the_results": {"doubts": ["By r²SCAN+rVV10 this form wouldn't be taken up in 100 s at 100 Pa and then stay for a second, between 100 and 300 °C, so the layer may not form.", "At 200 °C, with the inhibitor at 100 Pa and what it gives off at 0.1 Pa, this layer's free energy is about 1.1 eV a cell above that of the clean face, by r²SCAN+rVV10 and a lone molecule's thermal terms. So it would fill only with more of the inhibitor, or less of that gas."]}}}, "precursor_on_a_full_layer": {"Cu(111)": {"cell": "1.48 nm², with 162 atoms in the slab and its layer, 2×2 k-points and a cutoff of 510 eV", "doubts": ["Some of these results are doubtful; see the notes after them."], "whole_molecule": {"held_by": "bonding of its Hf to an inhibitor's N and bonding of its Cl to the face's Cu", "shortest_distances_Å": {"its Cl to the face's Cu": 2.45, "its Hf to an inhibitor's N": 2.21}, "height_of_its_Hf_above_the_undisturbed_layer's_highest_heavy_atom_Å": 0.2, "bader_charge_of_the_bound_molecule_e": -0.07, "binding_energy_eV": {"r²SCAN+rVV10": -1.21, "rev-vdW-DF2": -0.9, "optB88-vdW": -1.12, "spread": "0.31 eV (26%)"}, "vibrations": "estimated", "desorption": {"log10_prefactor_per_second_at_250_C": 16.8, "log10_rate_constant_per_second": {"r²SCAN+rVV10": [3.2, 5.8, 7.6], "rev-vdW-DF2": [6.8, 8.7, 10.0], "optB88-vdW": [4.2, 6.6, 8.3], "spread": [3.6, 2.9, 2.4]}}}, "fastest_reaction_by_r²SCAN+rVV10_at_250_C": {"equation": "[C₄H₄N]* + HfCl₄ → Cl* + [C₄H₄N]HfCl₃*, where the inhibitor's group is in square brackets", "doubts": ["Some of these results are doubtful; see the notes after them."], "sort": "an attack at the N that anchors the inhibitor, with a ligand going to the face's Cu", "lengths_at_its_top_Å": {"Hf–Cl, parting": 3.46, "Hf–N, forming": 2.17}, "barrier_eV": {"r²SCAN+rVV10": 0.24, "rev-vdW-DF2": 0.25, "optB88-vdW": 0.27, "spread": "0.03 eV (13%)"}, "top_eV": {"r²SCAN+rVV10": -0.97, "rev-vdW-DF2": -0.66, "optB88-vdW": -0.85, "spread": "0.31 eV (32%)"}, "vibrations": "estimated", "log10_prefactor_per_second_at_250_C": 13.1, "notes_on_the_results": {"doubts": ["Its saddle wasn't followed down to the reactants and the products."]}}, "log10_rate_of_the_fastest_reaction_per_site_per_second": {"r²SCAN+rVV10": [4.2, 4.1, 4.1], "rev-vdW-DF2": [4.2, 3.9, 1.7], "optB88-vdW": [4.2, 4.1, 2.6], "spread": [0.0, 0.2, 2.4]}, "other_reactions": [{"equation": "HfCl₄ → HfCl₃* + Cl*", "doubts": ["Some of these results are doubtful; see the notes after them."], "r²SCAN+rVV10": {"top_eV": -0.68}, "notes_on_the_results": {"doubts": ["At 250 °C its product mostly falls back.", "Its saddle wasn't followed down to the reactants and the products.", "The search moved inhibitors by up to 2.0 Å across the face, and the energies include that. No barrier to those moves was calculated, so the layer may block more than this shows."]}}], "notes_on_the_results": {"doubts": ["The search moved inhibitors by up to 3.2 Å across the face, and the energies include that. No barrier to those moves was calculated, so the layer may block more than this shows."]}}, "SiO₂": "It wasn't calculated, since this layer isn't shown to stay at any of these temperatures, by any of the methods."}, "precursor_on_a_layer_with_one_molecule_missing": {"Cu(111)": {"cell": "1.48 nm², with 153 atoms in the slab and its layer, 2×2 k-points and a cutoff of 510 eV", "doubts": ["Some of these results are doubtful; see the notes after them."], "not_searched": ["No further reaction was searched, since in the learned potential the precursor reacts freely with the face itself."], "whole_molecule": {"held_by": "bonding of its Hf to an inhibitor's N and bonding of its Cl to the face's Cu", "shortest_distances_Å": {"its Cl to the face's Cu": 2.34, "its Hf to an inhibitor's N": 2.33}, "height_of_its_Hf_above_the_undisturbed_layer's_highest_heavy_atom_Å": -0.3, "bader_charge_of_the_bound_molecule_e": -0.05, "binding_energy_eV": {"r²SCAN+rVV10": -2.13, "rev-vdW-DF2": -1.68, "optB88-vdW": -1.82, "spread": "0.45 eV (21%)"}, "vibrations": "estimated", "desorption": {"log10_prefactor_per_second_at_250_C": 16.8, "log10_rate_constant_per_second": {"r²SCAN+rVV10": [-7.8, -3.0, 0.1], "rev-vdW-DF2": [-2.4, 1.3, 3.8], "optB88-vdW": [-4.1, -0.1, 2.6], "spread": [5.4, 4.3, 3.7]}}}, "fastest_reaction_by_r²SCAN+rVV10_at_250_C": {"equation": "HfCl₄ → HfCl₃* + Cl*", "doubts": ["Some of these results are doubtful; see the notes after them."], "sort": "scission of its Hf–Cl bond", "lengths_at_its_top_Å": {"Hf–Cl, parting": 3.11}, "barrier_eV": {"r²SCAN+rVV10": 1.08, "rev-vdW-DF2": 1.09, "optB88-vdW": 1.11, "spread": "0.03 eV (3%)"}, "top_eV": {"r²SCAN+rVV10": -1.04, "rev-vdW-DF2": -0.58, "optB88-vdW": -0.7, "spread": "0.46 eV (44%)"}, "reaction_energy_eV": {"r²SCAN+rVV10": -1.79, "rev-vdW-DF2": -1.26, "optB88-vdW": -1.36, "spread": "0.53 eV (30%)"}, "vibrations": "from the clean face and estimated", "log10_prefactor_per_second_at_250_C": 13.1, "notes_on_the_results": {"doubts": ["By r²SCAN+rVV10 at 250 °C its product mostly falls back, so its rate rests on the assumed further step, and would be higher if that is quicker, as when its parts move apart on the metal or one of them desorbs.", "Its saddle wasn't followed down to the reactants and the products.", "The search moved inhibitors by up to 3.8 Å across the face, and the energies include that. No barrier to those moves was calculated, so the layer may block more than this shows."]}}, "log10_rate_of_the_fastest_reaction_per_site_per_second": {"r²SCAN+rVV10": [-3.6, -2.8, -2.2], "rev-vdW-DF2": [-4.6, -3.6, -3.0], "optB88-vdW": [-5.1, -3.9, -3.2], "spread": [1.5, 1.1, 1.0]}, "notes_on_the_results": {"doubts": ["The search moved inhibitors by up to 1.9 Å across the face, and the energies include that. No barrier to those moves was calculated, so the layer may block more than this shows."]}}, "SiO₂": "It wasn't calculated, since this layer isn't shown to stay at any of these temperatures, by any of the methods."}, "comparison": {"about": "These are calculated steps on ideal slabs, and no forecast of whether or where a film grows, even where the methods agree. A rule that we built on such steps called 22 of 50 published cases of selective deposition rightly (44%), where always saying “no selectivity” gets 25. What follows comes from the same states as the rates above. The precursor's uptake is how often an empty site gains it for at least a second. Where the bound molecule stays that long, every collision is assumed to count, less any that a calculated saddle before that state turns back. Otherwise it's the collisions times the chance of its likeliest reaction that leaves its central atom there. It has a range where a product can fall back or carry that atom off, or where the whole molecule, if it ignored its neighbours, would fill most sites but leaves within a second, as the further step that uses that state up takes a second or no time. Where r²SCAN+rVV10 has a by-product leave within that second, its calculated exit is the further step, and gives no range. By our own criterion the inhibitor stays where a lone molecule takes the layer's form within 100 s at 100 Pa, and then can't return to the gas within a second. A form that loses an H to a metal, or an acidic one to a bare metallic nitride's N or a metal's adsorbed O (whose hop to the metal is assumed), stays instead unless it's over 0.2 eV uphill in free energy, with that H adsorbed or gone as H₂ at 0.1 Pa, and always where we lack the H's energy. The layer is then taken to be complete, unless heat removes one of its molecules, or takes one over the top of a scission on a metal (other than a β hydrogen's), within a second, which may only thin it, and the precursor then has no rate. Nor has it where a form that wouldn't last crosses such a top, or loses one of two fragments other than H, sooner than it returns to the gas. Otherwise, where no form stays the surface is taken to be clean, though a few molecules may still break there, and where only another form does, whose layer wasn't calculated, the precursor has no rate. A layer is full by our own cut-off on what a further molecule gains, and a missing molecule's site is as it was before the inhibitor came. Further bonds, cross-links and reactions of a molecule's leftover ligands are left out, and only a few sorts of loss were searched. A form that has given off a by-product is assumed not to return, though on a hydroxylated oxide it might, by taking a neighbouring OH's proton.", "the_inhibitor's_fate": {"Cu(111)": {"note": "These leave out its decomposition, which has no calculated rate.", "r²SCAN+rVV10": ["stays but may not fill its layer", "stays but may not fill its layer", "stays only if its by-product can't return"], "rev-vdW-DF2": ["doesn't stay", "doesn't stay", "doesn't stay"], "optB88-vdW": ["reacts too slowly to stay", "doesn't stay", "doesn't stay"]}, "SiO₂": {"r²SCAN+rVV10": ["reacts too slowly to stay", "reacts too slowly to stay", "reacts too slowly to stay"], "rev-vdW-DF2": ["reacts too slowly to stay", "reacts too slowly to stay", "reacts too slowly to stay"], "optB88-vdW": ["reacts too slowly to stay", "reacts too slowly to stay", "reacts too slowly to stay"], "HSE06-D3(BJ)": ["reacts too slowly to stay", "reacts too slowly to stay", "reacts too slowly to stay"], "ωB97M-V": ["reacts too slowly to stay", "reacts too slowly to stay", "reacts too slowly to stay"]}}, "log10_of_the_precursor's_uptake_on_Cu(111)_over_that_on_SiO₂": {"without the inhibitor": {"r²SCAN+rVV10": ["-3.0 to 0.0", "-5.5 to 0.0", "-7.1 to 0.0"], "rev-vdW-DF2": ["-8.7 to 0.1", "-9.8 to 0.4", "-10.1 to 0.9"], "optB88-vdW": ["-8.1 to 0.0", "-9.6 to 0.0", "-10.5 to 0.0"], "spread": [5.7, 4.3, 3.4]}}, "at_250_C": {"without the inhibitor": "By r²SCAN+rVV10, on Cu(111) the precursor is taken up by reacting (HfCl₄ → HfCl₃* + Cl*), at about 10^-1 s⁻¹, or at about 10^4 s⁻¹ if that product, which can fall back, is used up at once. On SiO₂ the precursor is taken up by reacting (O–H* + HfCl₄ → O–HfCl₃* + HCl), at about 10^4 s⁻¹. Its calculated uptake is left undecided between the two by all 3 methods."}}, "run_times": {"about": "Measured hours of all the calculations that this pair draws on, most of which other records share. A card is a GPU.", "programs": ["dft", "dft", "PET-MAD-S 1.6.0", "dft-python", "simple-dftd3 1.7"], "r²SCAN+rVV10": {"core_hours": 781.75}, "rev-vdW-DF2": {"core_hours": 132.98}, "optB88-vdW": {"core_hours": 136.61}, "HSE06-D3(BJ)": {"core_hours": 9.56, "card_hours": 0.07}, "ωB97M-V": {"core_hours": 13.84, "card_hours": 0.14}, "searches, and other runs": {"core_hours": 383.8, "card_hours": 0.27}}}